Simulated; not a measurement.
{"formula": "Li2MnBr4", "space_group": "Cmmm", "property": "infrared spectrum", "method": {"name": "r²SCAN+U (U = 1.7 eV on Mn), from the harmonic vibrations at Γ and the Born charges, with those charges from Berry phases, and with the electronic permittivity in HSE06", "program": "dft", "known_error": "In our tests of r²SCAN on 200 measured infrared and Raman lines of 41 crystals, half of the frequencies were within 1.6% and nine in ten within 7%, soft ones worst, but no intensity was compared with a measurement; none of those tests was on a magnet."}, "notes": ["By symmetry, the optical modes are 2Ag + 2B1g + B2g + B3g, seen in Raman spectra alone; 3B1u + 4B2u + 4B3u, seen in infrared spectra alone; and Au, seen in neither.", "Only a few kinds of bond are examined in naming a mode's motion, so it may also stretch others.", "The lines are at their harmonic, transverse frequencies. Stability away from Γ wasn't calculated. Intensities are areas, averaged over directions and for a mole of the formula as it's written. A relative one has the largest as 100, and is null where symmetry forbids the line. Brackets give the direction of the field that is absorbed. Only the main shares of the kinetic energy are given.", "The remaining notes are on the crystal's structure and ground state.", "In our tests on five chlorides and bromides, the gap in r²SCAN with a U was up to 1.5 eV too narrow.", "r²SCAN+U can choose the wrong magnetic order, or give one to a crystal that really has none."], "caution": "Some of these results are doubtful; see the notes after them.", "structure": {"cell": {"a": 7.798, "b": 11.061, "c": 3.885}, "sites": [["Li", "4e", 0.25, 0.25, 0], ["Mn", "2c", 0.5, 0, 0.5], ["Br", "4g", 0.259, 0, 0], ["Br", "4j", 0, 0.2563, 0.5]], "relaxed_in": "r²SCAN+U (U = 1.7 eV on Mn)", "starting_structure": "a calculated one from the Materials Project"}, "values": {"infrared_active_lines": 11, "strongest_line_cm-1": 154, "its_intensity_km_per_mol": 557, "total_intensity_km_per_mol": 1765, "highest_polar_longitudinal_frequency_cm-1": 315, "lines": [{"frequency_cm-1": 65, "symmetry": "B1g", "relative_intensity": null, "raman_active": true, "kinetic_energy": "Br 100%"}, {"frequency_cm-1": 69, "symmetry": "B3g", "relative_intensity": null, "raman_active": true, "kinetic_energy": "Br 100%"}, {"frequency_cm-1": 71, "symmetry": "B3u (∥ a)", "relative_intensity": 0, "raman_active": false, "kinetic_energy": "Br 74%, Mn 16%"}, {"frequency_cm-1": 76, "symmetry": "B1u (∥ c)", "relative_intensity": 0, "raman_active": false, "kinetic_energy": "Br 78%, Mn 18%"}, {"frequency_cm-1": 84, "symmetry": "B2g", "relative_intensity": null, "raman_active": true, "kinetic_energy": "Br 100%"}, {"frequency_cm-1": 99, "symmetry": "Ag", "relative_intensity": null, "raman_active": true, "kinetic_energy": "Br 100%"}, {"frequency_cm-1": 107, "symmetry": "B2u (∥ b)", "relative_intensity": 1, "raman_active": false, "kinetic_energy": "Br 64%, Mn 28%"}, {"frequency_cm-1": 126, "symmetry": "B1g", "relative_intensity": null, "raman_active": true, "kinetic_energy": "Br 100%"}, {"frequency_cm-1": 142, "symmetry": "B1u (∥ c)", "relative_intensity": 45, "raman_active": false, "kinetic_energy": "Mn 66%, Br 31%", "motion": "stretches Mn–Br"}, {"frequency_cm-1": 144, "symmetry": "B3u (∥ a)", "relative_intensity": 9, "raman_active": false, "kinetic_energy": "Li 57%, Br 24%, Mn 19%", "motion": "stretches Li–Br"}, {"frequency_cm-1": 147, "symmetry": "Ag", "relative_intensity": null, "raman_active": true, "kinetic_energy": "Br 100%"}, {"frequency_cm-1": 154, "symmetry": "B2u (∥ b)", "relative_intensity": 100, "raman_active": false, "kinetic_energy": "Li 62%, Mn 21%, Br 17%", "motion": "stretches Li–Br"}, {"frequency_cm-1": 156, "symmetry": "B2u (∥ b)", "relative_intensity": 4, "raman_active": false, "kinetic_energy": "Li 38%, Br 35%, Mn 27%", "motion": "stretches Li–Br and Mn–Br"}, {"frequency_cm-1": 157, "symmetry": "B1u (∥ c)", "relative_intensity": 66, "raman_active": false, "kinetic_energy": "Li 89%", "motion": "stretches Li–Br"}, {"frequency_cm-1": 161, "symmetry": "B3u (∥ a)", "relative_intensity": 90, "raman_active": false, "kinetic_energy": "Li 61%, Mn 24%", "motion": "stretches Li–Br"}, {"frequency_cm-1": 175, "symmetry": "Au", "relative_intensity": null, "raman_active": false, "kinetic_energy": "Li 100%", "motion": "stretches Li–Br"}, {"frequency_cm-1": 264, "symmetry": "B3u (∥ a)", "relative_intensity": 0, "raman_active": false, "kinetic_energy": "Li 68%, Mn 26%", "motion": "stretches Li–Br"}, {"frequency_cm-1": 312, "symmetry": "B2u (∥ b)", "relative_intensity": 1, "raman_active": false, "kinetic_energy": "Li 89%", "motion": "stretches Li–Br"}]}, "ground_state": {"method": "r²SCAN+U", "program": "dft", "energy_above_hull_meV_per_atom": 3, "magnetic_order": "antiferromagnetic"}, "notes_on_the_results": {"notes": ["Those differ slightly, which adds to the error of any difference between the runs, and can by itself fail a check.", "The field's k-mesh was a little too coarse. So HSE06's response is corrected by half of the change that PBEsol+U shows from that mesh to a converged one, since HSE06's electronic permittivity changed by about that share in our tests. Uncorrected, the mean electronic permittivity is 3.31. In our tests HSE06's electronic permittivity was 5% below the measured one in MnO, and 7 to 25% below PBEsol+U's in four oxides.", "The second strongest line, at 161 cm⁻¹, is 90% as strong as the strongest, so a small error could make them change places.", "The Born charges, as means over directions and each element's atoms, are 1.22 for Li, 2.18 for Mn and −1.16 for Br. A line's dipole needn't follow from the mean Born charges, since their principal values run from 0.95 to 1.50 for Li and from 1.76 to 2.62 for Mn."]}, "run_times": {"this_property": ["r²SCAN+U finite-difference Γ-point phonons with their ground state (14 atoms, 24 k-points, spin-polarised): 43 s on 16 vCPUs (AMD EPYC).", "r²SCAN+U single point with Berry-phase polarisation, 8 runs (14 atoms, 36 k-points, spin-polarised): 12 to 23 s each on 4 vCPUs (AMD EPYC), summing to 2.6 min.", "r²SCAN+U single point with Berry-phase polarisation, 3 runs (14 atoms, 36 k-points, spin-polarised): 8 to 12 s each on 16 vCPUs, summing to 28 s.", "HSE06 single point (14 atoms, 8 k-points, spin-polarised): 13 s on 16 vCPUs (AMD EPYC).", "HSE06 DFPT permittivity and Born charges with their ground state (14 atoms, 8 k-points, spin-polarised): 11 min on 16 vCPUs (AMD EPYC).", "PBEsol+U single point, 2 runs (14 atoms, spin-polarised): 10 s (24 k-points) and 13 s (120 k-points) on 4 vCPUs (AMD EPYC).", "PBEsol+U single point with band energies, 2 runs (14 atoms, 120 k-points, spin-polarised): 7 s (bands at 18 k-points) and 11 s (bands at 70 k-points) on 16 vCPUs (AMD EPYC).", "PBEsol+U DFPT permittivity and Born charges with their ground state (14 atoms, 8 k-points, spin-polarised): 93 s on 4 vCPUs (Intel Xeon).", "PBEsol+U DFPT permittivity and Born charges with their ground state (14 atoms, 24 k-points, further k-points of its own for the field's response, spin-polarised): 18 s on 16 vCPUs (AMD EPYC).", "Together these used 3.9 vCPU-hours."]}}